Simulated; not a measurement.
{"formula": "Ca2RhHfO6", "space_group": "P2_1/c", "property": "band gap", "method": {"name": "HSE06, without phonons or spin–orbit coupling", "program": "dft", "known_error": "In our one test on a magnet of a 4d or 5d metal HSE06's gap was about 2 eV wider than the measured one, and in 44 magnetic insulators of 3d metals it missed by 0.7 eV on average."}, "notes": ["The least direct gap is taken within one spin.", "HSE06's band edges were sought on its k-mesh, at points where the ground state's bands lie at or near their edges, and where its own levels pointed to a narrower gap. So a place that symmetry doesn't fix is usually taken from those bands, and is only rough.", "An atomic sphere holds only a third to three quarters of a 4d or 5d ion's spin.", "Coordinates of k are in the reciprocal axes of the conventional cell.", "The remaining notes are on the crystal's structure and ground state.", "Without a U, r²SCAN can turn an insulating oxide or halide with moments into a metal.", "The magnetic orders were compared without spin–orbit coupling, which is strong on Rh, and can change which is lowest.", "r²SCAN can give a metal moments that are too large, or that the real one lacks, and can choose the wrong order."], "caution": "Some of these results are doubtful; see the notes after them.", "structure": {"cell": {"a": 5.478, "b": 5.628, "c": 9.495, "beta": 125.02}, "sites": [["Ca", "4e", 0.2343, 0.0518, 0.7494], ["Rh", "2a", 0, 0, 0], ["Hf", "2d", 0.5, 0, 0.5], ["O", "4e", 0.1468, 0.2098, 0.4509], ["O", "4e", 0.243, 0.7041, 0.4481], ["O", "4e", 0.3386, 0.029, 0.2441]], "relaxed_in": "r²SCAN", "starting_structure": "a calculated one from the Alexandria database"}, "values": {"band_gap_eV": 1.36, "gap_type": "indirect", "valence_top_at": "near k = (0.46, 0.45, 0.03)", "conduction_bottom_at": "Γ", "least_direct_gap_eV": 1.54, "least_direct_gap_at": "near k = (0.46, 0.42, −0.93)", "sizes_of_the_largest_moments_within_atomic_spheres_μB": {"Rh": 0.58}}, "ground_state": {"method": "r²SCAN", "program": "dft", "energy_above_hull_meV_per_atom": 38, "band_gap_eV": 0.0, "band_gap_with_spin_orbit_eV": 0.0, "magnetic_order": "ferromagnetic"}, "notes_on_the_results": {"notes": ["Both edges belong to the minority spin.", "HSE06 can hold up moments and open a false gap in a compound of a 4d or 5d metal that is really a metal, as many ruthenates and molybdates are.", "The structure was relaxed as a metal's, since r²SCAN leaves it no gap."]}, "run_times": {"this_property": ["HSE06 single point with band energies, 2 runs (20 atoms, 64 k-points, spin-polarised): 3.2 min (bands at 16 k-points) and 3.9 min (bands at 8 k-points) on 16 vCPUs (AMD EPYC)."]}}